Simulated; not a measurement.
{"formula": "BaAg6Si2", "space_group": "P4/mmm", "property": "band gap", "method": {"name": "HSE06, without phonons or spin–orbit coupling", "program": "dft", "known_error": "In our tests HSE06 closed several narrow gaps, of up to 0.3 eV, and an optical one of 0.75 eV. A zero can also be false where the real crystal has a lower symmetry."}, "structure": {"cell": {"a": 4.596, "c": 8.448}, "sites": [["Ba", "1a", 0, 0, 0], ["Ag", "1b", 0, 0, 0.5], ["Ag", "1d", 0.5, 0.5, 0.5], ["Ag", "4i", 0, 0.5, 0.2995], ["Si", "2h", 0.5, 0.5, 0.146]], "relaxed_in": "r²SCAN", "starting_structure": "a calculated one from the Alexandria database"}, "values": {"band_gap_eV": 0.0}, "ground_state": {"method": "r²SCAN", "program": "dft", "energy_above_hull_meV_per_atom": 47, "band_gap_eV": 0.0, "magnetic_order": "none"}, "run_times": {"this_property": ["HSE06 single point with band energies (9 atoms, 108 k-points, bands at 7 k-points): 21 s on 16 vCPUs (AMD EPYC)."]}}